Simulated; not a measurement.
{"formula": "Rb3TeO4F", "space_group": "P-43m", "property": "band gap under pressure", "method": {"name": "r²SCAN, from cells of slightly less and more volume with the shape and atoms relaxed, at 0 K", "program": "dft", "known_error": "In our tests of r²SCAN on nine mostly stiff crystals without moments, the gap's dE/d ln V was on average 1.0 eV from the measured one and its dE/dP 7 meV per GPa, though a soft crystal's error per GPa can be many times that."}, "notes": ["The slopes leave out spin–orbit coupling, which can change them.", "The remaining notes are on the crystal's structure and ground state.", "The gap in r²SCAN is typically 20 to 30% too narrow, by our tests."], "caution": "Some of these results are doubtful; see the notes after them.", "values": {"gap_slope_with_pressure_meV_per_GPa": 16.8, "gap_slope_with_log_volume_eV": -0.46, "least_direct_gap_slope_with_log_volume_eV": -0.46, "hydrostatic_bulk_modulus_GPa": 27.5}, "structure": {"cell": {"a": 5.896}, "sites": [["Rb", "3c", 0, 0.5, 0.5], ["Te", "1a", 0, 0, 0], ["O", "4e", 0.1783, 0.1783, 0.1783], ["F", "1b", 0.5, 0.5, 0.5]], "relaxed_in": "r²SCAN", "starting_structure": "a calculated one, made by putting other elements into a structure from the Materials Project or the Crystallography Open Database and relaxing it with the learned potential PET-OMat"}, "ground_state": {"method": "r²SCAN", "program": "dft", "energy_above_hull_meV_per_atom": 18, "band_gap_eV": 3.72, "band_gap_with_spin_orbit_eV": 3.71, "magnetic_order": "none"}, "notes_on_the_results": {"notes": ["With 2% less and more volume (steps of 0.02 in ln V), and the shape and atoms relaxed, the pressure changes by +0.58 and −0.52 GPa, which is a bulk modulus of 27.5 GPa.", "The r²SCAN gap changes by +9 meV when squeezed and by −9 meV when stretched, so dE/d ln V is −0.46 eV and dE/dP is 16.8 meV per GPa.", "The gap stays direct, so the least direct gap has nearly the same slope.", "A slope of under 1 eV in the volume is within the method's error, so even its sign is unsure."]}, "run_times": {"this_property": ["r²SCAN relaxation in a fixed cell, 3 runs (9 atoms, 256 k-points): from 17 s (1 step) to 27 s (3 steps) on 4 vCPUs (Intel Xeon), summing to 65 s.", "r²SCAN single point with band energies, 3 runs (9 atoms, 54 k-points, bands at 26 k-points): 13 s each on 4 vCPUs (Intel Xeon), summing to 39 s.", "Together these used 6.9 vCPU-minutes."]}}